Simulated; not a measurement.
{"formula": "ZnV2O4", "space_group": "Cm", "property": "effective masses", "method": {"name": "r²SCAN+U without spin–orbit coupling or phonons, as the bare bands' conductivity masses, averaged over each edge's carriers at 300 K", "program": "The DFT code and BoltzTraP2 26.3.1"}, "notes": ["A carrier's mass is the harmonic mean over directions.", "The distance to the next band is the least at one k-point, among the states within 0.1 eV of the edge.", "The moments are held in their order, which a real crystal may have lost at 300 K. Another order, even of nearly the same energy, can halve or double a heavy mass.", "Values are capped at 50 mₑ. A heavier mass is only rough, and the interpolation's noise can make it far too light.", "These masses can depend strongly on the U, and with the same U two codes differed by a quarter in one of our tests. Real carriers in such a crystal may hop as small polarons, which are left out.", "The remaining notes are on the crystal's structure and ground state.", "In our tests on oxides, the gap in r²SCAN with a U missed measured ones by 0.5 eV on average, and was about as often too wide as too narrow.", "r²SCAN+U can choose the wrong magnetic order, or give one to a crystal that really has none.", "With a U, an order of the d orbitals can distort a crystal far more than it really does."], "caution": "Some of these results are doubtful; see the notes after them.", "values": {"electron_mass_mₑ": 21, "electron_masses_by_direction_mₑ": {"along a": 12, "along b": 17, "normal to the ab plane": "over 50"}, "electron_density_of_states_mass_mₑ": 18, "effective_density_of_conduction_states_at_300_K_per_cm3": 2e+21, "distance_to_the_next_conduction_band_of_its_spin_eV": 0.0, "hole_mass_mₑ": 7.3, "hole_masses_by_direction_mₑ": {"along a": 4.2, "along b": 5.9, "normal to the ab plane": "over 50"}, "hole_density_of_states_mass_mₑ": 6.1, "effective_density_of_valence_states_at_300_K_per_cm3": 3.8e+20, "distance_to_the_next_valence_band_of_its_spin_eV": 0.15}, "structure": {"cell": {"a": 10.318, "b": 5.943, "c": 5.945, "beta": 124.68}, "sites": [["Zn", "2a", 0, 0, 0], ["Zn", "2a", 0.3756, 0, 0.1257], ["V", "2a", 0.376, 0, 0.6326], ["V", "2a", 0.7542, 0, 0.26], ["V", "4b", 0.1278, 0.2474, 0.6302], ["O", "2a", 0.13, 0, 0.8544], ["O", "2a", 0.1337, 0, 0.4024], ["O", "2a", 0.6232, 0, 0.8663], ["O", "2a", 0.6251, 0, 0.3994], ["O", "4b", 0.3646, 0.2336, 0.8563], ["O", "4b", 0.3857, 0.2376, 0.3961]], "relaxed_in": "r²SCAN+U (U = 1 eV on V)", "starting_structure": "a calculated one from the Materials Project"}, "ground_state": {"method": "r²SCAN+U", "program": "dft", "energy_above_hull_meV_per_atom": 73, "magnetic_order": "antiferromagnetic"}, "notes_on_the_results": {"notes": ["Electrons: 12.4 mₑ along a, 17.1 along b and 280 normal to the ab plane, with a harmonic mean of 21.0. Their density-of-states mass, with all bands and valleys, is 18.3 mₑ. At the edge's own wavevector, the next band of its spin lies 0.14 eV higher. Among the states within 0.1 eV of the edge, that vertical distance falls to zero.", "Holes: 4.19 mₑ along a, 5.92 along b and 280 normal to the ab plane, with a harmonic mean of 7.30. Their density-of-states mass, with all bands and valleys, is 6.12 mₑ. At the edge's own wavevector, the next band of its spin lies 0.19 eV lower. Among the states within 0.1 eV of the edge, that vertical distance falls to about 0.15 eV.", "The gap of these bands, 1.27 eV, is well under HSE06's, 2.77, but HSE06 can overstate the gaps of such compounds, so either may be the nearer.", "The magnetic cell is twice as large as the crystal's primitive cell. That folds the bands, so the next band can be the same one, brought from another wavevector.", "The remaining notes are on the crystal's structure and ground state.", "The crystal's structure is within 0.1 Å of space group R3m.", "The crystal's relaxation began in space group R3m with 14 atoms in the primitive cell, and didn't keep that symmetry.", "The crystal lies 73 meV per atom above another structure of this formula, one from the Materials Project in space group I4_1/a."], "on_the_method": {"known_error": "We have no test on magnets or on bands as narrow as its electrons' and holes', whose masses depend strongly on the functional and the U, and whose real carriers often hop as small polarons."}}, "run_times": {"this_property": ["r²SCAN+U single point with band energies, 5 runs (28 atoms, 200 k-points, spin-polarised): from 57 s (bands at 1 k-point) to 3.8 min (bands at 298 k-points) on 16 vCPUs (AMD EPYC), summing to 12 min.", "BoltzTraP2, band interpolation and Boltzmann transport (28 atoms, 16 bands, 315 irreducible k-points): 6 s on 4 vCPUs (AMD EPYC).", "Together these used 3.1 vCPU-hours."]}}